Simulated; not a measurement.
{"formula": "WRh6Sn", "space_group": "P4/mmm", "property": "electric field gradients and quadrupole couplings", "method": {"name": "r²SCAN", "program": "dft", "known_error": "In our tests on 74 crystals, 83 quadrupole couplings of various elements lay typically 10% from the measured ones, and within 25% four times in five, though small ones can be far off."}, "notes": ["The gradients are for atoms at rest. Vzz is the tensor's principal value of largest size. A site's number counts its element's sites in the structure's order.", "Spin–orbit coupling is left out, which can move the gradients at and beside W and Sn. In our tests it moved some heavy elements' by next to nothing, and Bi's in Bi₂Se₃ by over half.", "We haven't compared a gradient at W with measurement, so the known error doesn't cover it."], "caution": "Some of these results are doubtful; see the notes after them.", "structure": {"cell": {"a": 3.873, "c": 7.783}, "sites": [["W", "1a", 0, 0, 0], ["Rh", "1c", 0.5, 0.5, 0], ["Rh", "1d", 0.5, 0.5, 0.5], ["Rh", "4i", 0, 0.5, 0.2363], ["Sn", "1b", 0, 0, 0.5]], "relaxed_in": "r²SCAN", "starting_structure": "a calculated one from the Alexandria database"}, "values": {"sites": {"W": {"Vzz_1e21_V_per_m2": 1.11, "asymmetry": 0.0}, "Rh1": {"Vzz_1e21_V_per_m2": -3.0, "asymmetry": 0.0, "Vzz_axis": "along c"}, "Rh2": {"Vzz_1e21_V_per_m2": -3.24, "asymmetry": 0.0, "Vzz_axis": "along c"}, "Rh3": {"Vzz_1e21_V_per_m2": -4.69, "asymmetry": 0.03, "Vzz_axis": "at right angles to c"}, "Sn": {"Vzz_1e21_V_per_m2": 3.99, "asymmetry": 0.0}}}, "ground_state": {"method": "r²SCAN", "program": "dft", "energy_above_hull_meV_per_atom": 0, "magnetic_order": "none"}, "notes_on_the_results": {"notes": ["By Löwdin's projections, Rh1's d orbitals hold 8.17 electrons, and dxy + dx²−y² − (dxz + dyz)/2 − dz² is −0.05, with z along the axis of Vzz; Rh2's d orbitals hold 8.36 electrons, and dxy + dx²−y² − (dxz + dyz)/2 − dz² is +0.07, with z along the axis of Vzz; Rh3's d orbitals hold 8.24 electrons, and dxy + dx²−y² − (dxz + dyz)/2 − dz² is 0.00, with z along the axis of Vzz. These counts move charge from anions to cations, so they compare only between sites with like neighbours, and to about 0.03 electron. A positive imbalance makes Vzz more positive, but uneven p orbitals, which aren't counted, often outweigh it.", "At W and Sn, a coarser mesh of k-points may change the gradient by up to a quarter, or by 0.04 × 10²¹ V/m² where it is small."]}, "run_times": {"this_property": ["r²SCAN single point with electric field gradients (8 atoms, 3,388 k-points): 17 s on 16 vCPUs (AMD EPYC).", "r²SCAN single point with electric field gradients (8 atoms, 1,568 k-points): 28 s on 4 vCPUs (AMD EPYC).", "r²SCAN single point (8 atoms, 810 k-points): 21 s on 4 vCPUs (AMD EPYC).", "Together these used 7.8 vCPU-minutes."]}}